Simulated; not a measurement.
{"material": "ZrO2 with Sc on 6.25% of the cation sites and compensating vacancies on 1.56% of the O sites, as a (111) film at -1% biaxial strain", "wanted": "its permittivity, stiffness and piezoelectric constants", "series": ["Fluorite oxides with 2 Sc on cation sites and 1 anion vacancy, in a cell of 32 formula units, as a (111) film at -1% strain: the host changes", "ZrO2 with 2 X on cation sites and 1 anion vacancy, in a cell of 32 formula units, as a (111) film at -1% strain: the element X changes", "ZrO2 with 2 Sc on cation sites and 1 anion vacancy, in a cell of 32 formula units, as a (111) film: the strain changes"], "method": "Plane-wave PAW DFT in our DFT code, at 0 K, in a neutral periodic cell of 32 formula units, Zr30Sc2O63, with a smooth cutoff centred at 570 eV (510 in HSE06). Structures were searched with the learned potential PET-MAD, and relaxed on the forces of r²SCAN+rVV10. The cations are in one fixed quasi-random arrangement. Vacancies and guest anions are on the lowest sites that a search of each stress-free phase found. The search for the tetragonal phase leans against forms in which Hf and Zr lose their eighth bond, so such a form can lie lower. The film is a bulk cell with no surfaces, whose plane is held at this strain from the same composition's stress-free polar phase (positive is tensile). It can stretch and shear out of that plane. The other phases are clamped to that plane, each in the lowest of the orientations that fit it best. One that wasn't found may last in an orientation that fits less well. Values in r²SCAN, PBEsol and LDA are each relaxed again in that functional, on its own lattice. Gaps are between the last filled and the first empty level on four k-points that include Γ, after a search for lower electronic states, and HSE06's are on the r²SCAN+rVV10 structures. Optical permittivities and Born charges are by perturbation theory, on k-points that our DFT code refines. The ions' harmonic response, the stiffness and the Berry phases are by finite differences on the k-point (¼, ¼, ¼).", "definitions": "Permittivities are relative and at fixed strain, stiffnesses are at fixed field, and piezoelectric constants are the proper ones. All are those of one domain, with no part from moving walls, hopping defects or a change of phase. Axes 1, 2 and 3 are x, y and z, which lie along or near each cell's a, b and c. In the polar phase a is the long axis, and c points along the polarisation as counted from the fluorite structure. The tetragonal phase has a cell like the fluorite's, and its fourfold axis is that of its largest shift, which is usually a. d33f is along the normal of the film, with the plane across it clamped. A mean is a third of the trace. Stiffnesses are the slopes of the stress in the strained state, and C13 is that of σ3. The effective polar frequency is that at which one vibration with all the Born charges' strength would give the ions' part of the permittivity. The shifts are means along axis 3, for a field or a strain along it, and linearity is tested only there. Coordinations are Hoppe's effective ones.", "known_errors": ["Mean errors of r²SCAN+rVV10 against measurements at room temperature, with marks that were set beforehand: monoclinic and polar fluorites' static permittivity, 17% on 4 values (mark 25%); bulk yttria-stabilised zirconia's static permittivity, 21% on 4 values (mark 20%) and 44% on 1 change with doping, which misses; doped tetragonal and cubic films' static permittivity, 41% on 6 values (mark 25%), which misses; yttria-stabilised zirconia's optical permittivity, 9% on 1 value (mark 10%).", "For HfO2 and its alloys alone, the sizes were off by these amounts: static permittivity −31 to +145% (8 values).", "For ZrO2 and its alloys alone, the sizes were off by these amounts: static permittivity −11 to +27% (6 values); optical permittivity +9% (1 value).", "Laboratories differ by up to about half on these permittivities. Stiffnesses, piezoelectric constants, strained films and uncompensated vacancies weren't checked against measurements.", "Against denser k-meshes, in one or two doped cells, the semilocal permittivities, stiffnesses and e33 moved by 0.2% at most, and the shears' e by under 2%, but the one k-point splits tetragonal HfO2's two equal principal values by up to 6%.", "In 16 polar cells VASP, along our DFT code's patterns of shifts, differed on average by 2.9% in the ions' part of ε33, 3.7% in e33 and 0.6% in C33.", "In 3 doped hafnias, the standard deviation between two or three quasi-random arrangements was 0 to 2% in the monoclinic phase's mean static permittivity, 1 to 5% in the polar one's, 18 to 39% in the tetragonal one's and 7 to 43% in e33.", "In 5 doped zirconias, the standard deviation between two or three quasi-random arrangements was 0 to 1% in the monoclinic phase's mean static permittivity, 1 to 10% in the polar one's, 2 to 7% in the tetragonal one's and 3 to 32% in e33."], "phases": {"polar orthorhombic (Pca2₁)": {"mean_static_permittivity": {"r²SCAN+rVV10": 24.1, "r²SCAN": 24.7, "PBEsol": 25.3, "LDA": 23.9}, "static_permittivity_normal_to_the_film": {"r²SCAN+rVV10": 24.3, "r²SCAN": 24.9, "PBEsol": 25.5, "LDA": 24.0}, "static_permittivity_11_22_33": {"r²SCAN+rVV10": [20.5, 25.0, 26.7], "r²SCAN": [21.0, 25.9, 27.3], "PBEsol": [21.7, 26.8, 27.4], "LDA": [20.4, 25.1, 26.0]}, "mean_optical_permittivity": {"r²SCAN+rVV10": 5.01, "r²SCAN": 4.98, "PBEsol": 5.46, "LDA": 5.44}, "e33_C_per_m2": {"r²SCAN+rVV10": -1.56, "r²SCAN": -1.34, "PBEsol": -1.47, "LDA": -1.74}, "e31_C_per_m2": {"r²SCAN+rVV10": -1.08, "r²SCAN": -1.29, "PBEsol": -1.02, "LDA": -0.69}, "e32_C_per_m2": {"r²SCAN+rVV10": -1.76, "r²SCAN": -1.72, "PBEsol": -1.66, "LDA": -1.64}, "e15_C_per_m2": {"r²SCAN+rVV10": -0.15, "r²SCAN": -0.19, "PBEsol": -0.16, "LDA": -0.09}, "e24_C_per_m2": {"r²SCAN+rVV10": 0.73, "r²SCAN": 0.73, "PBEsol": 0.77, "LDA": 0.78}, "d33f_pm_per_V": {"r²SCAN+rVV10": -2.24, "r²SCAN": -2.31, "PBEsol": -2.11, "LDA": -1.87}, "C11_C22_C33_GPa": {"r²SCAN+rVV10": [388, 385, 382], "r²SCAN": [371, 385, 387], "PBEsol": [375, 373, 370], "LDA": [406, 391, 381]}, "C23_C13_C12_GPa": {"r²SCAN+rVV10": [132, 123, 162], "r²SCAN": [132, 116, 152], "PBEsol": [131, 123, 159], "LDA": [139, 140, 178]}, "C44_C55_C66_GPa": {"r²SCAN+rVV10": [83, 87, 120], "r²SCAN": [81, 82, 116], "PBEsol": [77, 82, 115], "LDA": [81, 90, 123]}, "gap_eV": {"r²SCAN+rVV10": 3.77, "r²SCAN": 3.85, "PBEsol": 3.39, "LDA": 3.35, "HSE06": 4.9}, "lattice_constants_A": {"r²SCAN+rVV10": [5.235, 5.037, 5.086], "r²SCAN": [5.249, 5.048, 5.1], "PBEsol": [5.221, 5.027, 5.074], "LDA": [5.177, 4.992, 5.034]}, "what_explains_them_in_r²SCAN+rVV10": {"angles_deg": [89.2, 89.2, 89.4], "volume_per_cation_site_A3": 33.52, "density_g_per_cm3": 5.937, "by_element": {"Sc": {"coordination": 6.3, "bond_A": 2.133, "bader_charge_e": 2.11, "mean_born_charge_e": 3.95, "shift_against_O_pm_per_MV_per_cm": 1.03, "shift_against_O_pm_per_percent_of_strain": -1.38}, "Zr": {"coordination": 6.7, "bond_A": 2.137, "bader_charge_e": 2.69, "mean_born_charge_e": 5.35, "shift_against_O_pm_per_MV_per_cm": 0.89, "shift_against_O_pm_per_percent_of_strain": -1.14}, "O": {"coordination": 3.4, "bond_A": 2.135, "bader_charge_e": -1.35, "mean_born_charge_e": -2.67}}, "mean_stress_in_the_plane_GPa": -3.7, "anions'_mean_polar_shift_A": 0.279, "vacancies'_and_guest_anions'_sites": [{"what": "anion vacancy", "bonded_sites": ["Sc", "Zr", "Zr"], "nearest_dopant_A": 2.0}], "effective_polar_frequency_per_cm": 312, "ions'_part_of_the_permittivity_33": {"linear": 21.7, "between fields of ±1 MV/cm": 21.7}, "with_the_ions_clamped": {"e33_C_per_m2": 0.63, "C33_GPa": 429}, "ions'_part_of_e33_C_per_m2": {"linear": -2.19, "between strains of ±0.5%": -2.19}}}, "tetragonal (P4₂/nmc)": {"orientation": "It has its fourfold axis at about 55° to the film's normal.", "mean_static_permittivity": {"r²SCAN+rVV10": 45.8, "r²SCAN": 56.1, "PBEsol": 49.9, "LDA": 38.3}, "static_permittivity_normal_to_the_film": {"r²SCAN+rVV10": 56.6, "r²SCAN": 74.3, "PBEsol": 61.9, "LDA": 43.0}, "static_permittivity's_principal_values": {"r²SCAN+rVV10": [19.4, 43.9, 74.1], "r²SCAN": [19.3, 49.1, 99.9], "PBEsol": [20.9, 47.4, 81.5], "LDA": [21.5, 39.3, 54.2]}, "mean_optical_permittivity": {"r²SCAN+rVV10": 5.07, "r²SCAN": 5.03, "PBEsol": 5.54, "LDA": 5.55}, "gap_eV": {"r²SCAN+rVV10": 4.46, "r²SCAN": 4.47, "PBEsol": 3.92, "LDA": 3.88, "HSE06": 5.58}, "lattice_constants_A": {"r²SCAN+rVV10": [5.179, 5.069, 5.073], "r²SCAN": [5.204, 5.082, 5.087], "PBEsol": [5.159, 5.057, 5.061], "LDA": [5.097, 5.018, 5.022]}, "share_of_Hf_and_Zr_with_eight_bonds_of_those_that_vacancies_allow": {"r²SCAN+rVV10": 1.0, "r²SCAN": 0.99, "PBEsol": 1.0, "LDA": 1.0}, "what_explains_them_in_r²SCAN+rVV10": {"angles_deg": [89.0, 90.0, 89.7], "volume_per_cation_site_A3": 33.29, "density_g_per_cm3": 5.978, "by_element": {"Sc": {"coordination": 6.3, "bond_A": 2.146, "bader_charge_e": 2.12, "mean_born_charge_e": 3.99, "shift_against_O_pm_per_MV_per_cm": 1.99}, "Zr": {"coordination": 6.8, "bond_A": 2.156, "bader_charge_e": 2.69, "mean_born_charge_e": 5.42, "shift_against_O_pm_per_MV_per_cm": 2.09}, "O": {"coordination": 3.4, "bond_A": 2.155, "bader_charge_e": -1.35, "mean_born_charge_e": -2.71}}, "mean_stress_in_the_plane_GPa": -1.0, "anions'_mean_tetragonal_shift_along_a_b_c_A": [0.24, 0.0, 0.0], "vacancies'_and_guest_anions'_sites": [{"what": "anion vacancy", "bonded_sites": ["Sc", "Zr", "Zr", "Zr"], "nearest_dopant_A": 2.1}], "effective_polar_frequency_per_cm": 215, "ions'_part_of_the_permittivity_33": {"linear": 52.9, "between fields of ±1 MV/cm": 52.8}}}, "monoclinic (P2₁/c)": {"orientation": "It has its long axis (when stress-free) at about 55° to the film's normal, its twofold axis at about 55° to the film's normal and the normal within its acute angle.", "mean_static_permittivity": {"r²SCAN+rVV10": 25.4, "r²SCAN": 24.5, "PBEsol": 24.8}, "static_permittivity_normal_to_the_film": {"r²SCAN+rVV10": 23.0, "r²SCAN": 22.3, "PBEsol": 22.9}, "static_permittivity's_principal_values": {"r²SCAN+rVV10": [17.5, 24.0, 34.9], "r²SCAN": [17.3, 23.8, 32.4], "PBEsol": [18.2, 24.0, 32.2]}, "mean_optical_permittivity": {"r²SCAN+rVV10": 4.84, "r²SCAN": 4.8, "PBEsol": 5.25}, "gap_eV": {"r²SCAN+rVV10": 4.06, "r²SCAN": 4.17, "PBEsol": 3.71, "HSE06": 5.21}, "lattice_constants_A": {"r²SCAN+rVV10": [5.078, 5.172, 5.358], "r²SCAN": [5.09, 5.192, 5.393], "PBEsol": [5.068, 5.169, 5.36]}, "no_value": {"LDA": "It relaxed to a structure nearer to the tetragonal phase. It ended 0.10 Å rms from the pure tetragonal phase, with 0 atoms over 0.7 Å from its sites, and 8% of the way to the polar phase."}, "what_explains_them_in_r²SCAN+rVV10": {"angles_deg": [84.9, 87.9, 89.6], "volume_per_cation_site_A3": 35.02, "density_g_per_cm3": 5.682, "by_element": {"Sc": {"coordination": 5.9, "bond_A": 2.116, "bader_charge_e": 2.12, "mean_born_charge_e": 3.94, "shift_against_O_pm_per_MV_per_cm": 0.6}, "Zr": {"coordination": 6.3, "bond_A": 2.128, "bader_charge_e": 2.69, "mean_born_charge_e": 5.31, "shift_against_O_pm_per_MV_per_cm": 0.52}, "O": {"coordination": 3.2, "bond_A": 2.13, "bader_charge_e": -1.35, "mean_born_charge_e": -2.65}}, "mean_stress_in_the_plane_GPa": 0.7, "vacancies'_and_guest_anions'_sites": [{"what": "anion vacancy", "bonded_sites": ["Sc", "Zr", "Zr"], "nearest_dopant_A": 2.0}], "effective_polar_frequency_per_cm": 295, "ions'_part_of_the_permittivity_33": {"linear": 13.0, "between fields of ±1 MV/cm": 13.0}}}}, "changes": {"from": "ZrO2 with Sc on 6.25% of the cation sites and compensating vacancies on 1.56% of the O sites, as a (111) film at 0% biaxial strain", "the polar phase's static permittivity normal to the film": {"r²SCAN+rVV10": -0.2, "r²SCAN": -0.3, "PBEsol": -0.3, "LDA": -0.3, "methods_agree_on_the_sign": "too close to tell"}, "the polar phase's e33, in C/m²": {"r²SCAN+rVV10": -0.21, "r²SCAN": -0.16, "PBEsol": -0.19, "LDA": -0.25, "methods_agree_on_the_sign": "yes"}, "the polar phase's d33 with its plane clamped, in pm/V": {"r²SCAN+rVV10": -0.74, "r²SCAN": -0.74, "PBEsol": -0.76, "LDA": -0.79, "methods_agree_on_the_sign": "yes"}, "the tetragonal phase's static permittivity normal to the film, with its fourfold axis at about 55° to the film's normal": {"r²SCAN+rVV10": 13.0, "r²SCAN": 24.9, "PBEsol": 15.9, "LDA": 5.9, "methods_agree_on_the_sign": "yes"}, "the monoclinic phase's static permittivity normal to the film, with its long axis (when stress-free) at about 55° to the film's normal, its twofold axis at about 55° to the film's normal and the normal within its acute angle": {"r²SCAN+rVV10": -1.3, "r²SCAN": -0.8, "PBEsol": -0.7, "methods_agree_on_the_sign": "yes", "note": "In at least one method the other case's monoclinic cell is far from its pure phase."}}, "r²SCAN+rVV10_structure_of_the_polar_phase": {"cell_A": [[10.469, 0.055, 0.086], [0.053, 10.074, 0.086], [0.053, 0.055, 10.171]], "fractional_positions": {"Sc": "0.9849 0.9951 0.9976; 0.7749 0.4706 0.7394", "Zr": "0.9839 0.9913 0.5028; 0.0135 0.7579 0.7555; 0.0164 0.7603 0.2511; 0.9815 0.4926 0.9976; 0.9845 0.4927 0.4989; 0.0167 0.2556 0.7523; 0.0166 0.2577 0.2481; 0.7662 0.9877 0.7507; 0.7684 0.9940 0.2519; 0.7437 0.7674 0.0167; 0.7353 0.7573 0.5001; 0.7654 0.4906 0.2516; 0.7365 0.2584 0.0010; 0.7346 0.2569 0.4984; 0.4860 0.9925 0.9952; 0.4847 0.9958 0.4965; 0.4997 0.7646 0.7409; 0.5143 0.7593 0.2496; 0.4877 0.4918 0.0016; 0.4867 0.4900 0.5018; 0.5180 0.2601 0.7522; 0.5151 0.2592 0.2499; 0.2595 0.9930 0.7497; 0.2646 0.9906 0.2470; 0.2317 0.7603 0.0008; 0.2310 0.7584 0.4991; 0.2662 0.4887 0.7505; 0.2654 0.4909 0.2496; 0.2326 0.2596 0.0025; 0.2336 0.2591 0.4992", "O": "0.8642 0.8542 0.8780; 0.8813 0.8510 0.6269; 0.8683 0.8560 0.3774; 0.8827 0.8559 0.1297; 0.9107 0.5968 0.8240; 0.8163 0.5875 0.5679; 0.9333 0.5901 0.3189; 0.8154 0.5907 0.0726; 0.8728 0.3477 0.8745; 0.8850 0.3500 0.6226; 0.8670 0.3553 0.3740; 0.8835 0.3577 0.1242; 0.9338 0.0850 0.8107; 0.8131 0.0856 0.5687; 0.9335 0.0910 0.3227; 0.8177 0.0919 0.0728; 0.6194 0.8617 0.8719; 0.6301 0.8934 0.6245; 0.6160 0.8930 0.3740; 0.6336 0.9001 0.1250; 0.5721 0.6545 0.5819; 0.6834 0.6612 0.3199; 0.5725 0.6595 0.0666; 0.6224 0.3989 0.8731; 0.6339 0.3887 0.6231; 0.6167 0.3946 0.3741; 0.6340 0.3933 0.1255; 0.6805 0.1525 0.8254; 0.5647 0.1598 0.5690; 0.6824 0.1607 0.3199; 0.5641 0.1610 0.0671; 0.3619 0.8567 0.8716; 0.3782 0.8580 0.6197; 0.3658 0.8547 0.3721; 0.3862 0.8553 0.1204; 0.4432 0.5912 0.8204; 0.3211 0.5940 0.5743; 0.4342 0.5904 0.3214; 0.3190 0.5915 0.0706; 0.3703 0.3558 0.8753; 0.3841 0.3549 0.6252; 0.3679 0.3566 0.3757; 0.3825 0.3549 0.1252; 0.4369 0.0837 0.8128; 0.3143 0.0897 0.5670; 0.4339 0.0891 0.3164; 0.3192 0.0882 0.0649; 0.1152 0.8933 0.8745; 0.1308 0.8931 0.6253; 0.1162 0.8952 0.3752; 0.1357 0.8918 0.1266; 0.1809 0.6562 0.8209; 0.0660 0.6583 0.5725; 0.1830 0.6589 0.3219; 0.0642 0.6600 0.0686; 0.1176 0.3966 0.8739; 0.1350 0.3951 0.6247; 0.1166 0.3936 0.3734; 0.1334 0.3976 0.1243; 0.1869 0.1633 0.8195; 0.0663 0.1595 0.5686; 0.1860 0.1611 0.3171; 0.0686 0.1616 0.0695"}}, "notes_on_the_results": {"doubts": ["In every method the monoclinic cell lies 37 to 45% of the way from the pure phase to the tetragonal phase, so its permittivity can be far from an undistorted one's."]}, "run_times": ["one phase's search with PET-MAD, and its r²SCAN+rVV10 relaxations in our DFT code, 6 runs (95 atoms): 505 to 1,779 s each on 4 vCPUs (AMD EPYC).", "one phase's r²SCAN+rVV10 relaxations in our DFT code as a clamped film, with starts and steps from PET-MAD, 3 runs (95 atoms): 150 to 780 s each on 8 vCPUs (Intel Xeon).", "r²SCAN+rVV10 relaxations and responses to fields and strains, for 3 phases, in our DFT code (95 atoms): 2,349 s on 16 vCPUs (AMD EPYC).", "the phases relaxed again in r²SCAN, in our DFT code, with steps from PET-MAD (95 atoms): 609 s on 8 vCPUs (Intel Xeon).", "r²SCAN relaxations and responses to fields and strains, for 3 phases, in our DFT code (95 atoms): 1,602 s on 16 vCPUs (Intel Xeon).", "the phases relaxed again in PBEsol, in our DFT code, with steps from PET-MAD (95 atoms): 298 s on 8 vCPUs (Intel Xeon).", "PBEsol relaxations and responses to fields and strains, for 3 phases, in our DFT code (95 atoms): 4,154 s on 16 vCPUs (Intel Xeon).", "the phases relaxed again in LDA, in our DFT code, with steps from PET-MAD (95 atoms): 383 s on 8 vCPUs (Intel Xeon).", "LDA relaxations and responses to fields and strains, for 2 phases, in our DFT code (95 atoms): 1,161 s on 16 vCPUs (AMD EPYC 9755).", "HSE06 single points in our DFT code, with a search for lower electronic states (95 atoms): 847 s on 16 vCPUs (Intel Xeon)."]}